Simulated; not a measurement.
{"formula": "CdSb", "space_group": "Pbca", "property": "the electronic and static permittivities, Born charges and optical vibrations at Γ", "method": {"name": "the dielectric response, starting from the crystal as relaxed in r²SCAN+rVV10", "program": "our DFT code", "run_in": "r²SCAN+rVV10", "as_run": ["Our DFT code calculated the response to a field by perturbation theory in r²SCAN, and the vibrations at Γ from displacements in r²SCAN+rVV10, for the relaxed crystal."], "by_quantity": ["birefringence: r²SCAN, of the electrons alone, at long wavelengths; in size", "electronic permittivity: r²SCAN", "refractive index: r²SCAN, of the electrons alone, at long wavelengths"], "in_general": "Perturbation theory gives the electronic permittivity and, except in most magnets, the Born charges. Where it can't take the ground state's functional, another stands in. Harmonic vibrations give the ions' part. Against measurements, r²SCAN's electronic permittivity was typically 5% off (HSE06's 2%), at worst 31% high or 66% low, and the top frequency 3%. Across 120 crystals, r²SCAN's static permittivity was typically 4% off below 20, and 21% above. Our DFT code gives the electrons' response and force constants. A repeat uses VASP. Our own scripts take slopes where runs give only forces or Berry phases, impose symmetry and sum rules, find the modes, and apply Gonze and Lee's formulas.", "caveats": ["In our tests r²SCAN's ε∞ was 7% above measurement in GaAs, but 29% in Cu₂O, whose band edge has d states."]}, "notes": ["Our DFT code calculated the response to a field by perturbation theory in r²SCAN, and the vibrations at Γ from displacements in r²SCAN+rVV10, for the relaxed crystal."], "caution": "Some of these results are doubtful; see the notes after them.", "structure": {"cell": {"a": 6.495, "b": 8.283, "c": 8.573}, "sites": [["Cd", "8c", 0.0457, 0.1207, 0.1334], ["Sb", "8c", 0.1398, 0.574, 0.8966]], "relaxed_in": "r²SCAN+rVV10", "starting_structure": "a measured one from the Crystallography Open Database"}, "values": {"electronic_permittivity": "20.37 (in r²SCAN)", "static_permittivity": 29.1, "refractive_index": "4.513 (in r²SCAN)", "birefringence": "0.216 (in r²SCAN)", "lowest_optical_vibration_at_Γ_in_cm⁻¹": 27, "highest_vibration_at_Γ_without_the_longitudinal_shift_in_cm⁻¹": 175, "highest_vibration_at_Γ_with_the_longitudinal_shift_in_cm⁻¹": 175}, "notes_on_the_results": {"notes": ["Electronic permittivity ε∞, with the ions held: 21.46 along a, 19.51 along b and 20.15 along c, with a mean of 20.37. Well below the gap and above the vibrations, the mean gives a refractive index of 4.513, and the birefringence is 0.216. In r²SCAN, whose gaps are usually too narrow, the least direct gap is only 0.59 eV, so the index and the figures that follow from it may be too large. In our tests r²SCAN's ε∞ was 7% above measurement in GaAs, but 29% in Cu₂O, whose band edge has d states.", "Born charges in e, as means over directions: Cd +2.31 (principal values +1.67, +2.55 and +2.73), Sb −2.31 (principal values −3.08, −2.69 and −1.18).", "Static permittivity, with the ions free and the cell held: 29.8 along a, 29.7 along b and 27.9 along c, with a mean of 29.1. Of the 8.75 that the ions add to the mean, 2.33 comes from the vibration at 28 cm⁻¹ (kinetic energy 81% Cd and 19% Sb), 1.36 from that at 53 cm⁻¹ (61% Sb and 39% Cd) and 0.96 from that at 46 cm⁻¹ (68% Sb and 32% Cd). The polar vibrations' mean frequency, weighted by what each adds and taken over inverse squares, is 46 cm⁻¹.", "Optical vibrations at Γ, without the longitudinal shift, run from 27 to 175 cm⁻¹, and number 45. The lowest one's kinetic energy is 61% Cd and 39% Sb, and the highest one's 85% Sb and 15% Cd. With the field that a long polar wave brings, the polar vibrations reach 173 cm⁻¹ at most, so the highest frequency is still the 175 of one that isn't polar."], "on_the_method": {"caveats": ["In r²SCAN, whose gaps are usually too narrow, the least direct gap is only 0.59 eV, so the index and the figures that follow from it may be too large."]}}, "run_times": {"this_calculation": ["Our DFT code, r²SCAN+rVV10 finite-difference Γ-point phonons with their ground state (16 atoms, 96 k-points): 6.8 min on 16 vCPUs (Intel Xeon).", "Our DFT code, r²SCAN DFPT permittivity and Born charges with their ground state (16 atoms, 96 k-points, 1,680-point k-mesh for the field's response in a reduced basis): 6.1 min on 32 vCPUs (AMD EPYC).", "Together these used 5.1 vCPU-hours."]}}